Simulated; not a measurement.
{"formula": "Ta3Ge", "space_group": "I-4", "property": "electric field gradients and quadrupole couplings", "method": {"name": "r²SCAN", "program": "dft", "known_error": "In our tests on 74 crystals, 83 quadrupole couplings of various elements lay typically 10% from the measured ones, and within 25% four times in five, though small ones can be far off."}, "notes": ["The gradients are for atoms at rest. Vzz is the tensor's principal value of largest size. A coupling is the size of eQVzz/h, for the isotope's tabulated quadrupole moment Q (Stone, IAEA, INDC(NDS)-0833, 2021). A site's number counts its element's sites in the structure's order.", "Spin–orbit coupling is left out, which can move the gradients at and beside Ta. In our tests it moved some heavy elements' by next to nothing, and Bi's in Bi₂Se₃ by over half.", "The remaining notes are on the crystal's structure and ground state.", "A real form can lie above another if it is made at high pressure or temperature. DFT can also misrank two forms, as r²SCAN puts rutile above anatase, and hcp Co above bcc."], "caution": "Some of these results are doubtful; see the notes after them.", "values": {"sites": {"Ta1": {"Vzz_1e21_V_per_m2": -22.7, "asymmetry": 0.72, "isotope": "181Ta", "quadrupole_coupling_size_MHz": 1737, "highest_NQR_line_MHz": 351}, "Ta2": {"Vzz_1e21_V_per_m2": -10.9, "asymmetry": 0.87, "isotope": "181Ta", "quadrupole_coupling_size_MHz": 838, "highest_NQR_line_MHz": 165}, "Ta3": {"Vzz_1e21_V_per_m2": -18.9, "asymmetry": 0.4, "isotope": "181Ta", "quadrupole_coupling_size_MHz": 1452, "highest_NQR_line_MHz": 306}, "Ge": {"Vzz_1e21_V_per_m2": 6.52, "asymmetry": 0.24, "Vzz_axis": "towards a neighbouring Ta", "isotope": "73Ge", "quadrupole_coupling_size_MHz": 30.9, "highest_NQR_line_MHz": 5.12}}}, "structure": {"cell": {"a": 10.353, "c": 5.158}, "sites": [["Ta", "8g", 0.0153, 0.1442, 0.2404], ["Ta", "8g", 0.084, 0.5986, 0.0206], ["Ta", "8g", 0.1893, 0.7151, 0.4904], ["Ge", "8g", 0.0271, 0.2093, 0.7366]], "relaxed_in": "r²SCAN", "starting_structure": "a calculated one from the Materials Project"}, "ground_state": {"method": "r²SCAN", "program": "dft", "energy_above_hull_meV_per_atom": 19, "magnetic_order": "none"}, "notes_on_the_results": {"notes": ["By Löwdin's projections, Ge's p orbital along the axis of Vzz holds 1.04 electrons, and the two across it 1.10 each on average. These counts move charge from anions to cations, so they compare only between sites with like neighbours, and to about 0.03 electron. So small an imbalance says little about the gradient.", "At Ta1, Ta2 and Ta3, a coarser mesh of k-points may change the gradient by up to a quarter, or by 0.04 × 10²¹ V/m² where it is small.", "Where the asymmetry is near 1, Vzz's sign and axis say little.", "The remaining notes are on the crystal's structure and ground state.", "The crystal lies 19 meV per atom above another structure of this formula, one from the Materials Project in space group P4_2/n."]}, "run_times": {"this_property": ["r²SCAN single point with electric field gradients, 2 runs (16 atoms): 8 s (320 k-points) and 13 s (648 k-points) on 16 vCPUs (AMD EPYC).", "r²SCAN single point (16 atoms, 320 k-points): 36 s on 16 vCPUs (Intel Xeon).", "Together these used 15 vCPU-minutes."]}}